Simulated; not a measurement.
{"formula": "TlSbP2S6", "space_group": "P2_1", "property": "point defect", "of": {"defect": "P vacancy", "site": ["P", "2a", 0.1939, 0.2917, 0.3259]}, "method": {"name": "r²SCAN+rVV10 supercell at one k-point, searched from several starting structures in PBEsol, corrected for its size, and set against HSE06's band edges", "program": "VASP 6.6.1, with our DFT code for the band edges and the permittivity, and pydefect 0.10.1 for the correction"}, "notes": ["Charges from +1 to −3 were calculated, in a supercell of 60 atoms whose images lie 10.1 Å apart. There, at one mean-value k-point, away from Γ, VASP relaxed 43 defect structures with PBEsol, and then, with r²SCAN+rVV10, the best at each charge that the defect held. A relaxation stops, often at its first step in the second functional, once it is predicted to gain under 4 meV more in the first or 8 meV in the second, and that gain is counted. One that runs out of steps may have up to 50 meV left. The size correction (after Kumagai and Oba) uses a static permittivity of 13 to 24 by axis. Of two sites it is on the one that is lowest at a charge of −3, by 0.66 eV in PBEsol. Its other charges were started only there, and on another site its levels may differ.", "At the higher charges, the vacancy's holes can bond the anions around it in many ways. So further starting structures brought those anions together, or moved one towards the empty site. The most promising new structures, if any, were also relaxed in r²SCAN+rVV10, and count where it finds them clearly lower. A still lower one isn't ruled out.", "The remaining notes are on the crystal's structure and ground state.", "The gap in r²SCAN+rVV10 is typically 20 to 30% too narrow, by our tests."], "caution": "Some of these results are doubtful; see the notes after them.", "values": {"host_band_gap_eV": 2.63, "stable_charges": [1, -1, -3], "further_charges_may_be_stable": true, "transition_levels": [{"charges": "+1/-1", "above_valence_band_eV": 1.07, "below_conduction_band_eV": 1.56}, {"charges": "-1/-3", "above_valence_band_eV": 1.53, "below_conduction_band_eV": 1.1}], "formation_energy_with_fermi_level_at_valence_band_top_eV": {"+1": 0.16, "-1": 2.31, "-3": 5.37}, "formation_energy_with_fermi_level_in_mid_gap_eV": 0.99, "growth_for_these_energies": {"favours_the_defect": "most", "chemical_potentials_from_elements_at_0_K_eV": {"P": -0.64}, "in_equilibrium_with": ["solid SbPS₄ from the Materials Project", "solid Tl₂SbP₂S₇ (structure by analogy)", "solid TlSbP₂S₇ (structure by analogy)"]}, "opposite_growth": {"chemical_potentials_from_elements_at_0_K_eV": {"P": 0.0}, "in_equilibrium_with": ["elemental P"], "adds_to_formation_energy_eV": 0.64}}, "structure": {"cell": {"a": 6.592, "b": 7.667, "c": 9.597, "beta": 91.13}, "sites": [["Tl", "2a", 0.1898, 0, 0.006], ["Sb", "2a", 0.3159, 0.7119, 0.4834], ["P", "2a", 0.1939, 0.2917, 0.3259], ["P", "2a", 0.3002, 0.5106, 0.1916], ["S", "2a", 0.0707, 0.7062, 0.7529], ["S", "2a", 0.0897, 0.6964, 0.2291], ["S", "2a", 0.1683, 0.4069, 0.5206], ["S", "2a", 0.3309, 0.4247, 0.0003], ["S", "2a", 0.4123, 0.1014, 0.3245], ["S", "2a", 0.441, 0.0863, 0.6991]], "relaxed_in": "r²SCAN+rVV10", "starting_structure": "a calculated one from the Materials Project"}, "ground_state": {"method": "r²SCAN+rVV10", "program": "our DFT code", "energy_above_hull_meV_per_atom": 0, "magnetic_order": "none"}, "notes_on_the_results": {"notes": ["From another starting structure this defect rearranged the whole cell, so a lower form exists, its energies are upper limits, and its levels may be wrong.", "Aligned by the mean electrostatic potential, HSE06's valence-band top lies 0.26 eV below r²SCAN+rVV10's, and its conduction-band bottom 0.22 eV above r²SCAN+rVV10's, whose gap is 2.15 eV with the supercell's settings. These values leave out spin–orbit coupling, which narrows the ground state's gap by 0.06 eV. Unless it is said below, a deep level stays put while those edges move, so its depth changes by that edge's shift.", "The level (+1/−1) is where those two charges cross, but the charge 0 may be stable between them, since its hole might trap itself in so polar a crystal, and no distortion that would trap it was calculated. The charge of +1 may not be stable at all, since the state at a charge of 0 may lie lower. The level (−1/−3) takes more than one electron at once (negative U), and there the charge −2 lies 0.50 eV higher with its hole self-trapped (and its self-interaction taken out).", "At a charge of −3, its 3 nearest S (at first 2.00 to 2.08 Å away) move by up to 0.5 Å outwards and 0.5 Å inwards, and its nearest P (at first 2.24 Å away) moves about 0.3 Å inwards, and 9 atoms have between them formed 1 P–S bond of 2.01 Å and 4 S–Sb bonds of 2.50 to 2.90 Å. At a charge of −1, one S atom nearby moves 1.5 Å towards the site, and then has 1 S at 2.04 Å and 1 P at 2.16 Å, and 5 atoms have between them formed 1 S–S bond of 2.04 Å, 1 P–S bond of 2.16 Å and 1 S–Sb bond of 2.48 Å. At a charge of +1, one S atom nearby moves 1.9 Å, into the empty site, and then has 2 S at 2.02 to 2.07 Å and 1 P at 2.34 Å.", "The following capture's numbers are only for information, and aren't settled, since one of its two states is never stable. At a charge of −2 the defect can capture an electron from the conduction-band bottom, which frees 1.60 eV. The atoms then move, by 6.7 amu^½ Å in mass-weighted distance, and give 0.88 eV to phonons, so the emission peaks at 0.72 eV. Of that relaxation, 0.24 eV is the correction for the cell's size, mostly for the ions' polarisation beyond it. The motion and its forces are only those within the cell. By the forces that set off that motion, the phonons' mean energy is 29 meV, and so the Huang–Rhys factor is 30. That makes the band 0.38 eV wide at half its height in the cold, and 0.53 eV at 300 K. The two states' parabolas cross 0.15 eV up, which is the classical barrier to capture without light. Any error in HSE06's gap passes into these energies. This capture is at the level (−2/−3), 1.03 eV above the valence-band top and 1.60 eV below the conduction-band bottom. That isn't among the levels above, since the state at a charge of −2 misses being stable by 0.50 eV where it comes nearest. In that state the hole traps itself. It is shared by two S, which close from 3.44 to 2.86 Å and hold 38% and 34% of its orbital. Another bond of 3.06 Å, between one S and one Sb, shortens by 0.32 Å.", "These further numbers aren't settled. A state at a charge of 0 isn't counted, since a carrier might trap itself more deeply. If it is counted, then by r²SCAN+rVV10's own states, at +1, 0, −1, −2 and −3, without the trapped one, the metastable (0/−1) lies 0.63 eV above the valence-band top.", "With the Fermi level at the valence-band top, the formation energy is 4.34 eV at a charge of −2. By these runs that charge is never stable.", "With the Fermi level less than 0.84 eV below the conduction-band bottom its energy is below zero, so it would form until it had pushed the Fermi level back.", "No charge more positive than +1 was calculated, though one was stable low in the gap for most such vacancies that we took further, so a level may be missing. At a charge of +1 it has in effect become S on P's site beside a vacancy of S. No barrier to that change was calculated, so a plain vacancy may persist, with other levels. Only the nearest neighbours are listed, so longer bonds may be left out. In such a compound of Tl, HSE06's gap may be too wide as well as too narrow, and the levels' depths err with it. The edges' error also passes into the formation energies of charged states, and of those with a shallow or localised carrier.", "The remark that a lower form exists rests on a run at a charge of −4, beyond the charges that were calculated here. So a further charge may be stable, but that doesn't show a lower form at any of these."], "on_the_method": {"known_error": "This sort of defect wasn't checked systematically, but donors' levels deeper than 0.1 eV were 0.4 eV from measured ones on average, and anion vacancies' 0.6 eV; formation energies were 0.5 eV off for Schottky and Frenkel pairs, nearly all in halides, and a like calculation of neutral oxygen vacancies was 0.8 eV off."}}, "run_times": {"this_property": ["Our DFT code, r²SCAN single point (20 atoms, 24 k-points): 18 s on 4 vCPUs (AMD EPYC).", "Our DFT code, r²SCAN single point (20 atoms, 80 k-points): 13 s on 16 vCPUs (AMD EPYC).", "Our DFT code, r²SCAN single point with band energies, 3 runs (20 atoms, 24 k-points): from 12 s (bands at 20 k-points) to 23 s (bands at 74 k-points) on 16 vCPUs (AMD EPYC), summing to 51 s.", "Our DFT code, HSE06 single point with band energies (20 atoms, 24 k-points, bands at 3 k-points): 1.8 min on 32 vCPUs (Intel Xeon).", "Our DFT code, r²SCAN single point with band energies (20 atoms, 36 k-points, bands at 4 k-points): 36 s on 4 vCPUs (Intel Xeon).", "Our DFT code, r²SCAN DFPT Γ-point phonons, permittivity and Born charges with their ground state (20 atoms, 36 k-points, further k-points of its own for the field's response): 67 s on 16 vCPUs (AMD EPYC).", "pydefect, finite-size charge corrections, 67 runs: 1 to 4 s each on 4 vCPUs, summing to 2.2 min.", "Its runs, timed or not, include those on the perfect crystal, and any on an element, but not those behind its hull of competing phases."]}}